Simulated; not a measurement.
{"formula": "BaAl2Ge2", "space_group": "I4/mmm", "property": "surface energy and work function", "of": {"face": "(0 0 1)", "termination": "half a plane of Ba, with Ge at 1.92 Å beneath it as cut"}, "method": {"name": "r²SCAN on a slab", "program": "dft", "known_error": "In our r²SCAN tests, work functions were 0.2 eV too low on average and up to 0.7 (37 faces of 16 crystals), and five elements' mean surface energies within 21% of measurement; compounds' are untested."}, "notes": ["The surface stress is rough: in our test on one face of a metal, it went from 0.8 to 1.9 N/m with the mesh and the thickness.", "The cut leaves half of one plane on each side, and a face that ends in a whole plane can have very different values.", "The cut breaks 23.3 Ba–Ge (3.50 Å) and 11.6 Ba–Ba (4.15 Å) bonds per nm², for the two new faces together.", "The slab is bare and stoichiometric. A learned potential (PET-OMat) chose its cut and starting positions, from which r²SCAN relaxed it. A reconstruction may have been missed, and no other thickness was tried.", "The remaining notes are on the crystal's structure and ground state.", "A real form can lie above another if it is made at high pressure or temperature. DFT can also misrank two forms, as r²SCAN puts rutile above anatase, and hcp Co above bcc."], "values": {"surface_energy_J_per_m2": 0.53, "work_function_eV": 1.42, "tensile_surface_stress_averaged_over_directions_N_per_m": -0.1, "outer_atoms_move_out_from_slab_middle_A": {"Ba": -0.55}}, "structure": {"cell": {"a": 4.146, "c": 13.839}, "sites": [["Ba", "2a", 0, 0, 0], ["Al", "4d", 0, 0.5, 0.25], ["Ge", "4e", 0, 0, 0.3615]], "relaxed_in": "r²SCAN", "starting_structure": "a measured one from the Crystallography Open Database", "slab": {"atoms": 20, "thickness_A": 13.8, "surface_cell": {"a": 5.86, "b": 5.86, "gamma": 90.0}}}, "ground_state": {"method": "r²SCAN", "program": "dft", "energy_above_hull_meV_per_atom": 11, "magnetic_order": "none"}, "notes_on_the_results": {"notes": ["The remaining notes are on the crystal's structure and ground state.", "The crystal lies 11 meV per atom above another structure of this formula, a measured one (COD 1532737) in space group Pnma."]}, "run_times": {"this_property": ["The learned potential PET-OMat, first guess at the structure, which DFT may not use (5 atoms): 9 s on 4 vCPUs (AMD EPYC).", "The learned potential PET-OMat, screening and relaxations of candidate slabs, 3 runs (at most 112 atoms): from 31 s (1 face) to 3.0 min (12 faces) on 16 vCPUs (AMD EPYC), summing to 4.3 min.", "r²SCAN relaxation in a fixed cell, 4 runs (cell with vacuum): from 17 s (20 atoms, 49 k-points, 4 steps) to 63 s (40 atoms, 25 k-points, 6 steps) on 16 vCPUs (AMD EPYC), summing to 2.3 min.", "r²SCAN single point, 6 runs: from 16 s (10 atoms, 10×10×10 k-mesh) to 73 s (40 atoms, 56 k-points, cell with vacuum) on 16 vCPUs (AMD EPYC), summing to 3.9 min.", "r²SCAN single point, 2 runs (5 atoms): 76 s (1,848 k-points) and 78 s (1,904 k-points) on 4 vCPUs (AMD EPYC).", "Together these used 3.0 vCPU-hours.", "These runs were for 4 cuts of its faces together."]}}